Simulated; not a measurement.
{"series": "Splitting the dimer of M(NH2)4, in the gas", "what_changes": "the central atom, M", "about": "These values are gathered from the members' own records, and the series may have further members that aren't given here. A pair of members is compared in the methods that have both. The methods disagree on it if two put it in opposite orders, each by more than any stated margin, and it's otherwise too close to tell if one is within that margin. Signs are counted likewise. A percentage is null where the mean size is within the margin. Agreement between methods doesn't show that they're right.", "quantities": [{"quantity": "the reaction's enthalpy at 298 K, in kJ/mol", "methods_and_checks": ["Single points, in Gaussian bases, on PBE0-D3(BJ) structures, with shared vibrational and spin–orbit terms. CCSD(T) is in a triple-zeta basis, with MP2's correction to quadruple zeta. A member may never have been made. The check that follows covers only the members that are marked as within it. On 20 measured enthalpies of splitting dimers (halides of Li, Na, K, Al, Ga, In, Sn and Fe, and Al2Me6), ωB97M-V is off by a mean of 5 kJ/mol (3.1%), and passes the marks that were set beforehand."], "members": [{"member": "Ti(NH2)4", "note": "The dimer is bridged by 3 NH2. ωB97M-V's reaction energy is 30 kJ/mol below CCSD(T)'s 143 (both electronic), so the main value is unsure.", "ωB97M-V": 98.6, "PBE0-D3(BJ)": 98.4, "r²SCAN-D4": 97.2, "ωB97M(2)": 118.5, "CCSD(T)": 128.3}, {"member": "Zr(NH2)4", "note": "The dimer is bridged by 3 NH2.", "ωB97M-V": 159.7, "PBE0-D3(BJ)": 146.9, "r²SCAN-D4": 147.5, "ωB97M(2)": 167.3, "CCSD(T)": 174.7}, {"member": "Hf(NH2)4", "note": "The dimer is bridged by 3 NH2.", "ωB97M-V": 163.8, "PBE0-D3(BJ)": 149.6, "r²SCAN-D4": 149.0, "ωB97M(2)": 176.0, "CCSD(T)": 175.2}, {"member": "V(NH2)4", "note": "The dimer is bridged by 2 NH2. In ωB97M-V, [V(NH2)4]2 is a mixture of spins (⟨S²⟩ is 1.03, against 0.00 for a pure singlet), and its energy isn't corrected for that. In ωB97M-V the triplet of [V(NH2)4]2 is only 0 kJ/mol higher, which is too little to be sure of its spin.", "ωB97M-V": 73.7, "PBE0-D3(BJ)": 73.6, "r²SCAN-D4": 75.8, "ωB97M(2)": 92.8}, {"member": "Mo(NH2)4", "note": "The dimer is bridged by 2 NH2. ωB97M-V's reaction energy is 116 kJ/mol below CCSD(T)'s 299 (both electronic), so the main value is unsure. In ωB97M-V, [Mo(NH2)4]2 is a mixture of spins (⟨S²⟩ is 0.15, against 0.00 for a pure singlet), and its energy isn't corrected for that. The DFT code warned of [Mo(NH2)4]2 in r²SCAN-D4 (changed spin), so that method's value is less sure. The DFT code warned of [Mo(NH2)4]2 in CCSD(T) (failed full ci check, reference not lowest), so that method's value is less sure.", "ωB97M-V": 168.5, "PBE0-D3(BJ)": 221.5, "r²SCAN-D4": 273.8, "ωB97M(2)": 273.0, "CCSD(T)": 284.5}], "agreement": {"margin": 4.0, "all methods": {"on_each_member's_sign": {"agree": 5, "disagree": 0}, "on_each_pair's_order": {"agree": 9, "disagree": 0, "too_close_to_tell": 1}}, "PBE0-D3(BJ) against ωB97M-V": {"on_each_member's_sign": {"agree": 5, "disagree": 0}, "on_each_pair's_order": {"agree": 9, "disagree": 0, "too_close_to_tell": 1}, "mean_difference": 5.14, "mean_absolute_difference_as_percent_of_the_mean_size": 12.1, "mean_absolute_difference_in_changes_between_members_as_percent_of_their_mean_size": 57.7}, "r²SCAN-D4 against ωB97M-V": {"on_each_member's_sign": {"agree": 5, "disagree": 0}, "on_each_pair's_order": {"agree": 9, "disagree": 0, "too_close_to_tell": 1}, "mean_difference": 15.8, "mean_absolute_difference_as_percent_of_the_mean_size": 20.4, "mean_absolute_difference_in_changes_between_members_as_percent_of_their_mean_size": 99.9}, "ωB97M(2) against ωB97M-V": {"on_each_member's_sign": {"agree": 5, "disagree": 0}, "on_each_pair's_order": {"agree": 10, "disagree": 0}, "mean_difference": 32.7, "mean_absolute_difference_as_percent_of_the_mean_size": 24.6, "mean_absolute_difference_in_changes_between_members_as_percent_of_their_mean_size": 79.1}, "CCSD(T) against ωB97M-V": {"on_each_member's_sign": {"agree": 4, "disagree": 0}, "on_each_pair's_order": {"agree": 5, "disagree": 0, "too_close_to_tell": 1}, "mean_difference": 43.0, "mean_absolute_difference_as_percent_of_the_mean_size": 29.1, "mean_absolute_difference_in_changes_between_members_as_percent_of_their_mean_size": 153.6}}}]}